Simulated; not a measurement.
{"formula": "YScPt4Si2", "space_group": "Amm2", "property": "electric field gradients and quadrupole couplings", "method": {"name": "r²SCAN", "program": "dft", "known_error": "These runs use's own PAW data, which differ from the ground state's."}, "notes": ["The gradients are for atoms at rest. Vzz is the tensor's principal value of largest size. A coupling is the size of eQVzz/h, for the isotope's tabulated quadrupole moment Q (Stone, IAEA, INDC(NDS)-0833, 2021). A site's number counts its element's sites in the structure's order.", "Spin–orbit coupling is left out, which can move the gradients at and beside Pt. In our tests it moved some heavy elements' by next to nothing, and Bi's in Bi₂Se₃ by over half."], "caution": "Some of these results are doubtful; see the notes after them.", "structure": {"cell": {"a": 7.007, "b": 3.807, "c": 9.96}, "sites": [["Y", "2a", 0, 0, 0], ["Sc", "2b", 0.5, 0, 0.1032], ["Pt", "4c", 0.2044, 0, 0.6951], ["Pt", "4c", 0.3022, 0, 0.4113], ["Si", "2a", 0, 0, 0.2828], ["Si", "2b", 0.5, 0, 0.8216]], "relaxed_in": "r²SCAN", "starting_structure": "a calculated one from the Open Quantum Materials Database"}, "values": {"sites": {"Y": {"Vzz_1e21_V_per_m2": -3.23, "asymmetry": 0.43}, "Sc": {"Vzz_1e21_V_per_m2": 1.09, "asymmetry": 0.93, "isotope": "45Sc", "quadrupole_coupling_size_MHz": 5.8, "highest_NQR_line_MHz": 1.13}, "Pt1": {"Vzz_1e21_V_per_m2": 14.2, "asymmetry": 0.66, "Vzz_axis": "along b"}, "Pt2": {"Vzz_1e21_V_per_m2": 15.9, "asymmetry": 0.94, "Vzz_axis": "along b"}, "Si1": {"Vzz_1e21_V_per_m2": 1.02, "asymmetry": 0.9}, "Si2": {"Vzz_1e21_V_per_m2": -1.7, "asymmetry": 0.14}}}, "ground_state": {"method": "r²SCAN", "program": "dft", "energy_above_hull_meV_per_atom": 26, "magnetic_order": "none"}, "notes_on_the_results": {"notes": ["By Löwdin's projections in the DFT code, Pt1's d orbitals hold 8.98 electrons, and dxy + dx²−y² − (dxz + dyz)/2 − dz² is −0.04, with z along the axis of Vzz; Pt2's d orbitals hold 8.98 electrons, and dxy + dx²−y² − (dxz + dyz)/2 − dz² is −0.04, with z along the axis of Vzz. These counts move charge from anions to cations, so they compare only between sites with like neighbours, and to about 0.03 electron. A positive imbalance makes Vzz more positive, but uneven p orbitals, which aren't counted, often outweigh it.", "The gradient at Pt1 and Pt2 is what is left of large parts that cancel.", "At Y, Sc, Si1 and Si2, a coarser mesh of k-points may change the gradient by up to a quarter, or by 0.04 × 10²¹ V/m² where it is small.", "We haven't compared a gradient at Pt1 and Pt2 with measurement, so the known error doesn't cover it.", "Where the asymmetry is near 1, Vzz's sign and axis say little."]}, "run_times": {"this_property": ["r²SCAN single point with electric field gradients (8 atoms, 2,880 k-points): 4.2 min on 4 vCPUs (Intel Xeon).", "r²SCAN single point with electric field gradients on a coarser k-mesh as a check (8 atoms, 1,470 k-points): 60 s on 4 vCPUs (Intel Xeon).", "r²SCAN single point (8 atoms, 750 k-points): 45 s on 4 vCPUs (AMD EPYC).", "Together these used 24 vCPU-minutes."]}}